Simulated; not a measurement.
{"formula": "La2NiRh3As4", "space_group": "P-4m2", "property": "orbital make-up of the electronic states", "method": {"name": "r²SCAN, with Löwdin's projections of the states", "program": "our DFT code", "known_error": "In our tests on 61 crystals, our DFT code and VASP agreed within 0.05 eV on a centre and 1 point on a share nine times in ten, but another choice of orbitals often changes a share by 10 to 60% of itself, and typically moves a centre by 0.1 eV, or by 0.3 for an early metal's d and 0.7 for a metal's p."}, "notes": ["Our DFT code projects the states on free atoms' orbitals, made orthogonal by Löwdin's method, and our own script averages over energy, so counts and shares are approximate.", "A shell's centre is the mean energy of the middle 80% of its filled states, over all its element's atoms, and its marks are the means around their 10% and 90% points. Its count includes its share of the bonds, so a formally empty shell has one too.", "Energies are from the Fermi level, and states are counted down to −12 eV, or −17 for La 5d, As 4s and As 4p. A shell may have gaps between its marks, so its centre is a mean and needn't be a level. Weight in a distant band can pull a mark far out, and the centre too.", "Densities of states are of both spins, and are converged to about 5%, except beside narrow peaks and in dips. Those at the Fermi level are averaged over about 0.1 eV, so beside a steep edge they take in its tail.", "The rest of the states lies in shells that aren't named, such as most elements' outer s, or in no orbital, as between the atoms. Most metals' empty p shells aren't projected on, so their neighbours' counts and shares take in part of that weight.", "The d shell of La is wide enough to take in part of the neighbours' states, so its weight in the filled states and at the Fermi level can be too high.", "The f shell of La is empty in the free atom, so its count is mixed in from other states, and its weight in the filled states and at the Fermi level depends much on the projection."], "structure": {"cell": {"a": 4.351, "c": 9.711}, "sites": [["La", "2g", 0, 0.5, 0.2504], ["Ni", "1a", 0, 0, 0], ["Rh", "1b", 0.5, 0.5, 0], ["Rh", "2g", 0, 0.5, 0.6168], ["As", "1c", 0.5, 0.5, 0.5], ["As", "1d", 0, 0, 0.5], ["As", "2g", 0, 0.5, 0.873]], "relaxed_in": "r²SCAN", "starting_structure": "a calculated one from the Alexandria database"}, "values": {"filled_shells": {"La 5d": {"electrons_per_atom": 2.2, "centre_eV": -2.75, "lower_mark_eV": null, "upper_mark_eV": -0.4}, "La 4f": {"electrons_per_atom": 0.2, "centre_eV": -1.88, "lower_mark_eV": -5.2, "upper_mark_eV": -0.2}, "Ni 3d": {"electrons_per_atom": 8.9, "centre_eV": -1.66, "lower_mark_eV": -3.1, "upper_mark_eV": -0.5}, "Rh 4d": {"electrons_per_atom": 8.3, "centre_eV": -2.87, "lower_mark_eV": -5.2, "upper_mark_eV": -1.0}, "As 4s": {"electrons_per_atom": 1.5, "centre_eV": -11.76, "lower_mark_eV": -12.7, "upper_mark_eV": -7.3}, "As 4p": {"electrons_per_atom": 3.5, "centre_eV": -4.09, "lower_mark_eV": -6.0, "upper_mark_eV": -1.0}}, "states_at_the_fermi_level_per_eV_per_atom": 0.61, "mean_states_per_eV_per_atom_in_ranges_from_the_fermi_level": {"−1.5 to 0 eV": 0.81, "−0.3 to 0 eV": 0.77, "0 to 0.3 eV": 0.53, "0 to 1.5 eV": 0.38}, "shares_at_the_fermi_level_percent": {"Rh 4d": 32, "As 4p": 22, "Ni 3d": 18, "La 5d": 17, "La 4f": 3, "As 4s": 3, "the rest": 5}, "states_at_the_fermi_level_per_eV_per_atom_of_its_element": {"La 5d": 0.52, "La 4f": 0.1, "Ni 3d": 1.09, "Rh 4d": 0.64, "As 4s": 0.044, "As 4p": 0.33}}, "ground_state": {"method": "r²SCAN", "program": "our DFT code", "energy_above_hull_meV_per_atom": 34, "magnetic_order": "none"}, "notes_on_the_results": {"notes": ["Part of La 5d lies far down, among the s bands, which pull its lower mark down to −8.9 eV, so that isn't given as a value.", "Within 1.5 eV of the Fermi level the density of states, per eV and atom and averaged over about 0.1 eV, is highest (1.43) at the lower end of that range. Within 1.5 eV of the Fermi level it is lowest (0.25) at +1.05 eV."]}, "run_times": {"this_property": ["Our DFT code, r²SCAN single point with density of states (10 atoms, 256 k-points, 1,575-point k-mesh for the density of states): 28 s on 16 vCPUs (AMD EPYC)."]}}